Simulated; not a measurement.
{"formula": "AsP3", "space_group": "Pm", "property": "Bader charges", "method": {"name": "r²SCAN+rVV10, with Bader's analysis of the density", "program": "our DFT code", "known_error": "In our tests on over 100 crystals, our DFT code's and VASP's mean charges of an element differed by 0.01 e in the median, and by about 0.3 e at most, in perchlorates, where our DFT code's match a calculation with all the electrons."}, "notes": ["Sites are numbered by element in the order of the structure's list, and are given only where an element's atoms differ by 0.05 e or more.", "A Bader charge is not an oxidation state: in a salt it's usually smaller, and in an alloy it also counts how the atoms share the space.", "Our own script averages the atoms' charges, and gives any maximum of the density on a bond between two like atoms of a non-metal or metalloid to those atoms."], "caution": "The crystal's structure or ground state is in some doubt; see the notes after the results.", "values": {"mean_charges_e": {"As": 0.23, "P": -0.08}, "charges_of_unlike_sites_e": {"P1": -0.06, "P2": -0.02, "P3": -0.15}, "mean_basin_volumes_Å3": {"As": 21.9, "P": 20.9}}, "structure": {"cell": {"a": 4.569, "b": 3.377, "c": 5.617, "beta": 102.8}, "sites": [["As", "1a", 0, 0, 0], ["P", "1a", 0.286, 0, 0.4107], ["P", "1b", 0.6062, 0.5, 0.4066], ["P", "1b", 0.6556, 0.5, 0.0192]], "relaxed_in": "r²SCAN+rVV10", "starting_structure": "a calculated one from the Alexandria database"}, "ground_state": {"method": "r²SCAN+rVV10", "program": "our DFT code", "energy_above_hull_meV_per_atom": 38, "magnetic_order": "none"}, "notes_on_the_results": {"notes": ["The remaining notes are on the crystal's structure and ground state.", "In r²SCAN+rVV10, a gap as narrow as this crystal's is often half the real one, or less."]}, "run_times": {"this_property": ["Our DFT code, r²SCAN+rVV10 single point with Bader charges (4 atoms, 420 k-points): 14 s on 4 vCPUs (AMD EPYC)."]}}